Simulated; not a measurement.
{"material": "amorphous SiO₂/largely crystalline HfO₂ with an oxide layer of 50% Ac and 50% Hg", "family": "dipole layers between amorphous silica and largely crystalline hafnia", "design": {"dopant": "Hg", "codopant": "Ac", "share": 50}, "added_cations_1e14_per_cm2": {"Ac": 3.63, "Hg": 3.63}, "method": "Learned potentials made this structure. NEP89 quenched the two films, and PET-MAD relaxed them, and then, with every mass set to 25 u, melted the middle of the stack at 5000 K, held it at 3200 K for 4.5 ps, cooled it to 1400 K in 9 ps and then to 100 K, and relaxed it. r²SCAN at 500 eV (PAW, Γ point, dipole correction) then relaxed it for up to 12 steps, towards 0.12 eV/Å. Atoms tagged 0 stayed where the potentials put them, and those tagged 2 moved as one body. The undoped stacks' and crystalline oxides' values were calculated beforehand in the DFT code, with the same PAW files. A threshold shift is the vacuum step of a blank, which is the same stack with a layer of HfO₂, less this stack's.", "check_against_measurements": "This method missed its check: for six elements, differences between mean shifts were 0.32 V off, where 0.25 was allowed and predicting no change gives 0.44. That supports a large change's direction, and not its size. The other quantities are unchecked. No measured shift was compared for Ac. No measured shift was compared for Hg.", "limits": "There is no silicon channel, gate metal or fixed charge, and the layer was put at the interface by hand. The potentials have no explicit long-range electrostatics. PET-MAD's energies favour large dipoles more than r²SCAN's do, so it probably exaggerates differences between layers. The slab's free faces can set its gap. The melt's height is fixed by an assumed volume for each oxide, which the added thickness mostly repeats.", "note": "This is one small glass. Its step scatters from glass to glass by 0.6 to 1.2 V, depending on the layer, so only the mean of many is a prediction. A state's shares are as the DFT code divides it among the atoms, and another division would give other shares.", "zero_of_the_shifts": "The blank only adds HfO₂ to HfO₂, which should shift nothing, yet its vacuum step lies 0.26 ± 0.05 V from that of the stack with no layer, for an unknown cause. So the zero of these shifts is unsure by about that much, and those from the blank were mostly more negative than the measured ones.", "left_out_of_the_mean_because": "the gap was under 0.2 eV", "r2SCAN": {"vacuum_step_hafnia_less_silica_eV": -0.891, "slab_gap_eV": 0.03, "highest_filled_state_shares": {"Si": 0.0, "O": 0.94, "Hf": 0.04, "Ac": 0.0, "Hg": 0.02}, "lowest_empty_state_shares": {"Si": 0.01, "O": 0.64, "Hf": 0.02, "Ac": 0.0, "Hg": 0.33}, "threshold_shift_V": -0.888, "largest_force_left_eV_per_angstrom": 0.069, "dopants": {"Ac": {"effective_coordination_number": 5.53, "oxygen_bond_angstrom": 2.544, "share_of_its_oxygens_on_Si": 0.27, "share_of_its_oxygens_on_Hf": 0.77}, "Hg": {"effective_coordination_number": 2.16, "oxygen_bond_angstrom": 2.107, "share_of_its_oxygens_on_Si": 0.33, "share_of_its_oxygens_on_Hf": 0.67}}, "Si_O_Si_bridges": 44, "oxygens_on_one_Si": 8, "O_O_bonds": 0}, "structure_from_the_learned_potentials": {"cell_angstrom": [10.5, 10.5, 30.0], "elements": "Si O O Si O O O O O O O O O O Si O O O O Si O Si O Si O O O Si O O Si O Si Si O O O O O Si O O Si Si Si Si Si O O O O O O Si Si O O O Si Si Si Si O O O O O O Si Si O O O O O Hf O O Hf Hf O O O Hf Hf O Hf O Hf O O Hf O O O O O O O O O O Hf Hf O Hf O Hf Hf Hf O O Hf O O O O O O O O Hf O O O O O O Hf O O Hf O Hf Hf O Hf O Hf Hf Hf O O O Ac Ac O Hg O Hg O O O Hg Ac O O O O O Hg Ac", "tags": "011000001100101101111111010100100110011011101011111001101100001100000110122221121212221222111222221221211121111121112211121121211222111122212122111111111111111111", "positions_angstrom": [[5.218, 5.362, 8.227], [0.286, 4.113, 9.802], [7.014, 0.427, 10.951], [4.324, 3.213, 6.338], [1.137, 1.319, 6.154], [6.629, 0.207, 6.356], [0.399, 10.289, 8.308], [4.559, 6.758, 7.668], [2.736, 4.553, 10.007], [3.891, 2.142, 12.066], [2.836, 3.386, 5.696], [2.194, 7.564, 6.884], [0.854, 8.412, 10.285], [7.838, 1.337, 8.473], [1.711, 3.386, 9.537], [9.691, 6.512, 10.23], [4.456, 1.588, 6.467], [8.94, 9.547, 9.681], [7.249, 4.965, 13.274], [7.238, 0.624, 12.572], [5.507, 5.757, 9.772], [4.494, 9.71, 9.645], [3.67, 0.056, 10.718], [3.71, 3.313, 13.159], [0.028, 6.51, 5.735], [8.639, 10.225, 12.822], [10.154, 7.907, 7.889], [0.225, 7.256, 11.246], [5.563, 3.87, 5.462], [4.366, 4.037, 7.76], [6.756, 3.462, 13.759], [4.326, 9.26, 6.515], [7.028, 4.199, 6.164], [9.46, 5.078, 9.419], [6.646, 8.964, 17.151], [3.38, 8.829, 8.88], [7.637, 2.713, 6.372], [5.446, 8.524, 10.292], [1.688, 0.458, 12.484], [1.472, 2.885, 6.432], [3.438, 6.905, 10.872], [7.814, 7.563, 12.653], [6.724, 6.539, 13.277], [0.607, 7.782, 6.566], [2.694, 5.552, 11.296], [0.201, 0.11, 6.686], [8.858, 8.656, 13.231], [7.413, 2.344, 12.68], [5.154, 3.45, 13.881], [3.366, 4.772, 12.522], [9.086, 2.461, 20.222], [1.792, 2.91, 8.024], [9.182, 0.542, 6.375], [5.052, 7.005, 10.733], [8.315, 0.582, 9.893], [9.522, 5.233, 7.785], [9.367, 1.505, 10.663], [1.821, 2.115, 10.534], [10.381, 8.952, 9.121], [7.81, 1.194, 6.872], [5.103, 0.162, 6.908], [3.623, 8.076, 7.454], [8.374, 4.323, 10.282], [6.307, 0.276, 13.812], [5.194, 0.178, 8.516], [0.514, 9.245, 5.851], [6.644, 5.122, 7.459], [0.252, 3.848, 5.959], [9.777, 5.136, 6.198], [2.755, 1.132, 11.489], [1.206, 6.05, 11.742], [8.309, 4.967, 5.476], [10.224, 3.997, 14.605], [5.486, 8.489, 22.714], [5.488, 5.77, 22.529], [1.99, 7.024, 24.111], [1.989, 5.771, 22.529], [5.081, 1.582, 17.195], [5.402, 5.565, 20.316], [5.484, 1.769, 24.102], [0.137, 9.934, 20.865], [3.734, 0.476, 24.467], [3.573, 9.598, 20.877], [7.235, 9.607, 22.999], [0.237, 4.362, 23.017], [1.984, 3.244, 22.72], [7.981, 7.685, 16.39], [7.233, 2.916, 24.537], [8.983, 1.769, 24.105], [8.986, 3.247, 22.724], [8.894, 4.707, 18.788], [8.95, 4.082, 16.271], [2.163, 4.159, 19.026], [7.235, 8.171, 24.533], [1.98, 0.52, 22.516], [8.99, 5.775, 22.535], [8.983, 0.522, 22.516], [1.988, 8.491, 22.713], [7.477, 3.076, 15.119], [0.234, 2.916, 24.538], [5.484, 0.518, 22.515], [7.543, 9.505, 20.841], [3.736, 4.359, 23.009], [2.051, 0.278, 20.342], [0.325, 4.726, 20.873], [2.242, 5.674, 20.359], [3.738, 8.172, 24.532], [0.102, 3.598, 19.234], [1.02, 8.093, 17.761], [7.386, 3.155, 19.316], [5.426, 4.011, 18.87], [0.321, 4.017, 17.183], [5.487, 7.023, 24.112], [10.248, 8.065, 12.577], [0.959, 6.976, 19.402], [3.437, 1.503, 19.603], [7.233, 0.474, 24.472], [3.74, 5.728, 24.484], [0.695, 9.523, 16.132], [2.622, 7.645, 16.702], [8.828, 8.6, 14.84], [3.737, 9.607, 22.995], [3.786, 4.494, 21.008], [6.281, 7.101, 14.737], [7.237, 5.728, 24.489], [6.95, 1.187, 19.452], [8.987, 8.494, 22.721], [8.149, 2.691, 17.494], [8.868, 0.437, 20.232], [5.487, 3.243, 22.718], [0.244, 5.728, 24.492], [1.983, 1.769, 24.104], [3.842, 6.766, 19.748], [0.415, 0.627, 17.439], [3.822, 2.823, 18.22], [2.232, 1.608, 16.88], [0.238, 9.609, 22.997], [0.232, 0.474, 24.472], [8.989, 7.026, 24.118], [1.29, 3.078, 15.635], [7.236, 4.361, 23.014], [0.745, 1.647, 19.204], [3.734, 2.917, 24.533], [0.241, 8.172, 24.531], [5.554, 9.352, 19.554], [8.931, 6.713, 20.155], [1.672, 9.765, 18.568], [3.039, 5.757, 16.633], [6.601, 7.08, 19.714], [4.951, 8.759, 15.019], [7.151, 4.529, 20.878], [9.505, 7.692, 17.656], [7.991, 5.749, 16.251], [1.241, 10.146, 14.272], [7.188, 0.827, 16.407], [5.524, 6.648, 12.222], [3.18, 3.828, 16.446], [10.306, 1.665, 15.842], [2.435, 2.879, 14.012], [9.177, 0.024, 18.246], [3.646, 0.215, 15.997], [9.667, 3.265, 12.009]]}, "structure_after_r2SCAN": {"cell_angstrom": [10.5, 10.5, 30.0], "elements": "Si O O Si O O O O O O O O O O Si O O O O Si O Si O Si O O O Si O O Si O Si Si O O O O O Si O O Si Si Si Si Si O O O O O O Si Si O O O Si Si Si Si O O O O O O Si Si O O O O O Hf O O Hf Hf O O O Hf Hf O Hf O Hf O O Hf O O O O O O O O O O Hf Hf O Hf O Hf Hf Hf O O Hf O O O O O O O O Hf O O O O O O Hf O O Hf O Hf Hf O Hf O Hf Hf Hf O O O Ac Ac O Hg O Hg O O O Hg Ac O O O O O Hg Ac", "tags": "011000001100101101111111010100100110011011101011111001101100001100000110122221121212221222111222221221211121111121112211121121211222111122212122111111111111111111", "positions_angstrom": [[5.218, 5.362, 8.227], [0.253, 4.063, 9.812], [6.952, 0.329, 10.877], [4.324, 3.213, 6.338], [1.137, 1.319, 6.154], [6.629, 0.207, 6.356], [0.399, 10.289, 8.308], [4.559, 6.758, 7.668], [2.708, 4.555, 10.003], [3.97, 2.159, 11.95], [2.836, 3.386, 5.696], [2.194, 7.564, 6.884], [0.868, 8.4, 10.268], [7.838, 1.337, 8.473], [1.694, 3.375, 9.535], [9.731, 6.468, 10.25], [4.456, 1.588, 6.467], [8.922, 9.504, 9.659], [7.267, 4.751, 13.186], [7.122, 0.448, 12.499], [5.508, 5.707, 9.775], [4.534, 9.676, 9.629], [3.754, -0.006, 10.752], [3.754, 3.299, 13.064], [0.028, 6.51, 5.735], [8.508, 10.062, 12.807], [10.154, 7.907, 7.889], [0.268, 7.234, 11.231], [5.563, 3.87, 5.462], [4.366, 4.037, 7.76], [6.736, 3.298, 13.782], [4.326, 9.26, 6.515], [7.028, 4.199, 6.164], [9.449, 5.055, 9.407], [6.76, 8.736, 16.958], [3.38, 8.829, 8.88], [7.637, 2.713, 6.372], [5.497, 8.478, 10.237], [1.763, 0.449, 12.416], [1.472, 2.885, 6.432], [3.489, 6.911, 10.88], [7.984, 7.304, 12.694], [6.802, 6.34, 13.232], [0.607, 7.782, 6.566], [2.736, 5.556, 11.281], [0.201, 0.11, 6.686], [8.887, 8.535, 13.223], [7.325, 2.129, 12.738], [5.138, 3.361, 13.905], [3.473, 4.79, 12.486], [9.272, 2.132, 20.045], [1.792, 2.91, 8.024], [9.182, 0.542, 6.375], [5.102, 6.976, 10.716], [8.286, 0.534, 9.869], [9.522, 5.233, 7.785], [9.318, 1.418, 10.694], [1.868, 2.072, 10.477], [10.381, 8.952, 9.121], [7.81, 1.194, 6.872], [5.103, 0.162, 6.908], [3.623, 8.076, 7.454], [8.314, 4.334, 10.223], [6.114, 0.024, 13.677], [5.194, 0.178, 8.516], [0.514, 9.245, 5.851], [6.644, 5.122, 7.459], [0.252, 3.848, 5.959], [9.777, 5.136, 6.198], [2.83, 1.125, 11.417], [1.266, 6.061, 11.766], [8.309, 4.967, 5.476], [10.242, 3.735, 14.584], [5.757, 8.158, 22.479], [5.758, 5.439, 22.295], [2.26, 6.694, 23.877], [2.259, 5.44, 22.295], [5.264, 1.151, 17.026], [5.685, 5.276, 20.064], [5.755, 1.438, 23.868], [0.389, 9.545, 20.635], [4.005, 0.145, 24.233], [3.785, 9.23, 20.657], [7.506, 9.276, 22.765], [0.507, 4.031, 22.782], [2.254, 2.913, 22.486], [8.206, 7.471, 16.38], [7.503, 2.586, 24.302], [9.254, 1.438, 23.871], [9.256, 2.917, 22.49], [9.081, 4.377, 18.544], [9.049, 3.905, 16.263], [2.375, 3.718, 18.854], [7.506, 7.84, 24.299], [2.25, 0.19, 22.282], [9.261, 5.444, 22.301], [9.253, 0.191, 22.282], [2.259, 8.16, 22.478], [7.477, 2.959, 15.142], [0.504, 2.585, 24.304], [5.755, 0.187, 22.281], [7.859, 9.191, 20.613], [4.006, 4.028, 22.775], [2.293, -0.092, 20.141], [0.558, 4.387, 20.636], [2.509, 5.291, 20.142], [4.008, 7.842, 24.298], [0.284, 3.219, 19.048], [1.436, 7.685, 17.479], [7.585, 2.806, 19.133], [5.67, 3.666, 18.628], [0.499, 3.736, 17.05], [5.758, 6.692, 23.878], [10.315, 8.072, 12.568], [1.287, 6.552, 19.08], [3.65, 1.147, 19.391], [7.503, 0.144, 24.238], [4.01, 5.397, 24.25], [1.061, 9.121, 15.887], [3.185, 7.427, 16.414], [8.87, 8.548, 14.841], [4.008, 9.277, 22.761], [4.075, 4.139, 20.761], [6.364, 6.827, 14.712], [7.508, 5.397, 24.255], [7.142, 0.842, 19.21], [9.258, 8.163, 22.487], [8.442, 2.326, 17.356], [9.186, 0.106, 20.008], [5.757, 2.912, 22.483], [0.515, 5.398, 24.258], [2.253, 1.438, 23.87], [4.08, 6.368, 19.472], [0.642, 0.214, 17.242], [3.975, 2.566, 18.105], [2.365, 1.399, 16.799], [0.508, 9.278, 22.763], [0.502, 0.144, 24.238], [9.26, 6.695, 23.883], [1.36, 2.805, 15.504], [7.506, 4.031, 22.78], [0.867, 1.222, 19.038], [4.004, 2.586, 24.299], [0.512, 7.841, 24.297], [5.815, 9.135, 19.371], [9.241, 6.418, 19.986], [1.91, 9.37, 18.339], [3.481, 5.483, 16.367], [6.898, 6.742, 19.384], [5.129, 8.517, 14.995], [7.399, 4.205, 20.655], [9.893, 7.428, 17.412], [8.111, 5.58, 16.133], [1.524, 9.92, 14.095], [7.532, 0.526, 16.173], [5.623, 6.627, 12.19], [3.377, 3.538, 16.286], [10.558, 1.218, 15.596], [2.431, 2.864, 13.835], [9.37, -0.329, 17.98], [3.811, 0.14, 15.803], [9.568, 3.249, 11.992]]}, "run_times": ["melt and quench of 2 cells with the learned potential PET-MAD, 64 runs (162 atoms): 2,187 to 12,971 s each on 4 vCPUs (AMD EPYC, Intel Xeon).", "r²SCAN relaxation, 117 runs (162 atoms): 395 to 4,771 s each on 16 vCPUs (AMD EPYC, Intel Xeon).", "HSE06 single point (162 atoms): 1,364 s on 16 vCPUs (AMD EPYC)."]}